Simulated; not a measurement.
{"formula": "CaY4S7", "space_group": "Cm", "property": "Pockels effect", "method": {"name": "r²SCAN perturbation theory for χ⁽²⁾, the Raman tensors, the Born charges and the vibrations at Γ, in a clamped cell at 0 K and at low optical frequency", "program": "The DFT code, with our own scripts for combining those by Veithen, Gonze and Ghosez's formula", "known_error": "In our tests on three crystals whose gaps in r²SCAN are under 1.5 eV, CdSe's r was 0.9 times the measured one, GaAs's 1.4 times, and CuCl's had the wrong sign."}, "notes": ["r is in Voigt's notation, with x along a, y along b and z normal to both. Symmetry gives the entries that aren't listed, and all change sign in the inverted crystal.", "Each largest value is over all polarisations of the light and directions of the field. The field's sense, which isn't given, is the one that makes r positive, and its parts' signs follow that.", "A field E changes the refractive index n by −n³rE/2.", "The electrons' and the ions' parts are given for the six largest entries only.", "The remaining notes are on the crystal's structure and ground state.", "The gap in r²SCAN is typically 20 to 30% too narrow, by our tests."], "structure": {"cell": {"a": 12.869, "b": 3.837, "c": 11.657, "beta": 104.87}, "sites": [["Ca", "2a", 0, 0, 0], ["Y", "2a", 0.1199, 0, 0.4189], ["Y", "2a", 0.2278, 0, 0.8439], ["Y", "2a", 0.4252, 0, 0.6193], ["Y", "2a", 0.8138, 0, 0.2283], ["S", "2a", 0.0755, 0, 0.632], ["S", "2a", 0.1613, 0, 0.2073], ["S", "2a", 0.3682, 0, 0.0683], ["S", "2a", 0.4616, 0, 0.3711], ["S", "2a", 0.6067, 0, 0.9023], ["S", "2a", 0.7786, 0, 0.4724], ["S", "2a", 0.8505, 0, 0.7697]], "relaxed_in": "r²SCAN", "starting_structure": "a calculated one from the Alexandria database"}, "values": {"largest_r_pm_per_V": 4.33, "largest_n3r_pm_per_V": 61.2, "largest_n3r_over_the_permittivity_along_the_field_pm_per_V": 1.86, "of_the_largest_r": {"light_polarised": "at θ = 68° from z and φ = 0° from x", "field": "at θ = 29° from z and φ = 0° from x", "electrons_part_pm_per_V": 0.68, "ions_part_pm_per_V": 3.65, "clamped_permittivity_along_the_field": 33.1, "vibrations_that_give_most": [{"frequency_cm-1": 39, "part_pm_per_V": 3.29, "kinetic_energy": "55% on S and 43% on Y"}]}, "of_the_largest_n3r_over_the_permittivity": {"light_polarised": "at θ = 68° from z and φ = 0° from x", "field": "at θ = 54° from z and φ = 0° from x", "refractive_index": 2.417, "r_pm_per_V": 3.94, "electrons_part_pm_per_V": 0.68, "ions_part_pm_per_V": 3.26, "clamped_permittivity_along_the_field": 29.8, "vibrations_that_give_most": [{"frequency_cm-1": 39, "part_pm_per_V": 2.97, "kinetic_energy": "55% on S and 43% on Y"}]}, "r_pm_per_V": {"r13": -2.89, "r33": 2.74, "r53": -2.44, "r23": 1.53, "r51": -1.48, "r11": -1.32, "r21": 0.93, "r31": 0.55, "r62": 0.34, "r42": 0.15}, "electrons_parts_pm_per_V": {"r13": -0.36, "r33": 0.31, "r53": -0.39, "r23": 0.05, "r51": -0.37, "r11": -0.15}, "ions_parts_pm_per_V": {"r13": -2.53, "r33": 2.43, "r53": -2.05, "r23": 1.49, "r51": -1.11, "r11": -1.18}, "refractive_indices_for_light_polarised": {"at θ = 28° from z and φ = 0° from x": 2.389, "at θ = 62° from z and φ = 180° from x": 2.46, "along b": 2.508}}, "ground_state": {"method": "r²SCAN", "program": "dft", "energy_above_hull_meV_per_atom": 27, "magnetic_order": "none"}, "notes_on_the_results": {"notes": ["The electrons' response keeps r²SCAN's own gap, which is about 1.4 eV on its k-mesh, though a mesh can miss the band edges. The cell is clamped, as above its acoustic resonances, so the part that a piezoelectric strain adds is left out.", "An assumed error of 0.06 eV/Å² in the force constants could change the largest r by about 0.83 pm/V.", "The product n³r is largest for about the same light and field as r.", "An assumed error of 0.06 eV/Å² in the force constants could change the r in the largest n³r over the permittivity by about 0.74 pm/V."]}, "run_times": {"this_property": ["r²SCAN DFPT Raman tensors and χ⁽²⁾ with their ground state (12 atoms, 72 k-points, 192-point k-mesh for the density and further k-points of its own for the field's response): 6.2 min on 16 vCPUs (Intel Xeon).", "r²SCAN DFPT Γ-point phonons, permittivity and Born charges with their ground state (12 atoms, 80 k-points, further k-points of its own for the field's response): 48 s on 16 vCPUs (AMD EPYC).", "r²SCAN DFPT Γ-point phonons with their ground state (12 atoms, 225 k-points): 72 s on 16 vCPUs (AMD EPYC).", "Together these used 2.2 vCPU-hours."]}}